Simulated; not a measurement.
{"formula": "BaSrHg4", "space_group": "P6/mmm", "property": "electric field gradients and quadrupole couplings", "method": {"name": "r²SCAN", "program": "dft", "known_error": "These runs use's own PAW data, which differ from the ground state's."}, "notes": ["The gradients are for atoms at rest. Vzz is the tensor's principal value of largest size. A coupling is the size of eQVzz/h, for the isotope's tabulated quadrupole moment Q (Stone, IAEA, INDC(NDS)-0833, 2021).", "Spin–orbit coupling is left out, which can move the gradients at and beside Hg. In our tests it moved some heavy elements' by next to nothing, and Bi's in Bi₂Se₃ by over half.", "We haven't compared a gradient at Hg with measurement, so the known error doesn't cover it."], "caution": "Some of these results are doubtful; see the notes after them.", "values": {"sites": {"Ba": {"Vzz_1e21_V_per_m2": -2.23, "asymmetry": 0.0, "isotope": "137Ba", "quadrupole_coupling_size_MHz": 12.7, "highest_NQR_line_MHz": 6.35}, "Sr": {"Vzz_1e21_V_per_m2": null}, "Hg": {"Vzz_1e21_V_per_m2": 34.2, "asymmetry": 0.0, "Vzz_axis": "along c", "isotope": "201Hg", "quadrupole_coupling_size_MHz": 320, "highest_NQR_line_MHz": 160}}}, "structure": {"cell": {"a": 5.091, "c": 8.176}, "sites": [["Ba", "1a", 0, 0, 0], ["Sr", "1b", 0, 0, 0.5], ["Hg", "4h", "1/3", "2/3", 0.2712]], "relaxed_in": "r²SCAN", "starting_structure": "a guess, made by putting other elements into another crystal's structure, and relaxing or resizing it with learned potentials"}, "ground_state": {"method": "r²SCAN", "program": "dft", "energy_above_hull_meV_per_atom": 0, "magnetic_order": "none"}, "notes_on_the_results": {"notes": ["In 10²¹ V/m², Vzz comes out as +0.14 (asymmetry 0.00) at Sr. That isn't given as a value, since it changes much with the k-points.", "At Ba, a coarser mesh of k-points may change the gradient by up to a quarter, or by 0.04 × 10²¹ V/m² where it is small.", "The remaining notes are on the crystal's structure and ground state.", "Learned potentials relaxed some other structures of this formula and put them higher, and DFT didn't calculate them, so one may still be lower."]}, "run_times": {"this_property": ["r²SCAN single point with electric field gradients (6 atoms, 2,560 k-points): 38 s on 4 vCPUs (Intel Xeon).", "r²SCAN single point with electric field gradients on a coarser k-mesh as a check (6 atoms, 1,352 k-points): 38 s on 4 vCPUs (Intel Xeon).", "Together these used 5.1 vCPU-minutes."]}}